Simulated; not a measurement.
{"formula": "Sc4Ir3Zn", "space_group": "I4/mmm", "property": "Mössbauer parameters", "of": {"nucleus": "193Ir"}, "method": {"name": "r²SCAN", "program": "dft", "known_error": "These runs use's own PAW data, which differ from the ground state's."}, "notes": ["Spin–orbit coupling is left out, which can move the gradients at and beside Ir. In our tests it moved some heavy elements' by next to nothing, and Bi's in Bi₂Se₃ by over half."], "caution": "Some of these results are doubtful; see the notes after them.", "structure": {"cell": {"a": 4.535, "c": 13.173}, "sites": [["Sc", "8g", 0, 0.5, 0.1267], ["Ir", "2a", 0, 0, 0], ["Ir", "4e", 0, 0, 0.2513], ["Zn", "2b", 0, 0, 0.5]], "relaxed_in": "r²SCAN", "starting_structure": "a calculated one from the Alexandria database"}, "values": {"sites": {"Ir1": {"isomer_shift_mm_per_s": 1.79, "quadrupole_splitting_mm_per_s": 0.61, "Vzz_1e21_V_per_m2": 3.94, "asymmetry": 0, "Vzz_axis": "along c"}, "Ir2": {"isomer_shift_mm_per_s": 1.29, "quadrupole_splitting_mm_per_s": null}}, "mean_isomer_shift_mm_per_s": 1.45}, "ground_state": {"method": "r²SCAN", "program": "dft", "energy_above_hull_meV_per_atom": 15, "magnetic_order": "none"}, "notes_on_the_results": {"notes": ["The parameters are for atoms at rest. Velocities are for the γ ray of 73 keV. The splitting has the sign of eQVzz, for the ground level's tabulated quadrupole moment Q of +751 mb (Stone, IAEA, INDC(NDS)-0833, 2021). A site's number counts its element's sites in the structure's order.", "At Ir1, a coarser mesh of k-points changes the quadrupole splitting by 0.04 mm/s.", "At Ir2 the calculation gives a quadrupole splitting of +0.01 mm/s, from Vzz = +0.053 along c and η = 0 (a coarser mesh of k-points changes it by 0.04 mm/s), with Vzz in 10²¹ V/m². The mesh changes the quadrupole splitting by more than its size, so it isn't given as a value.", "By Löwdin's projections in the DFT code, Ir1's d orbitals hold 8.17 electrons, and dxy + dx²−y² − (dxz + dyz)/2 − dz² is +0.03, with z along the axis of Vzz; Ir2's d orbitals hold 8.12 electrons, and dxy + dx²−y² − (dxz + dyz)/2 − dz² is −0.04, with z along the axis of Vzz. These counts move charge from anions to cations, so they compare only between sites with like neighbours, and to about 0.03 electron. A positive imbalance makes Vzz more positive, but uneven p orbitals, which aren't counted, often outweigh it.", "The isomer shift is against Ir metal, from the density at the nucleus by a straight line that is fitted to the measured shifts of 7 sites. So few sites make the known error itself unsure, and five of them are complex ions, which we calculated in salts of our own choice.", "The remaining notes are on the crystal's structure and ground state.", "The crystal lies 15 meV per atom above another structure of this formula, one built by analogy with a form of Sc₄Pt₃Zn, in space group R-3m."]}, "run_times": {"this_property": ["r²SCAN single point with electric field gradients (8 atoms, 3,087 k-points): 52 s on 4 vCPUs (Intel Xeon).", "r²SCAN single point with electric field gradients on a coarser k-mesh as a check (8 atoms, 1,600 k-points): 60 s on 4 vCPUs (Intel Xeon).", "r²SCAN single point (8 atoms, 800 k-points): 21 s on 4 vCPUs (AMD EPYC).", "Together these used 8.9 vCPU-minutes."]}}